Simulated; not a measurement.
{"formula": "Y2Cu2O5", "space_group": "Pnma", "property": "lattice thermal conductivity", "of": {"temperature_K": 600}, "method": {"name": "the phonons' Boltzmann equation with three-phonon, four-phonon and isotope scattering but none by spins, and wave-like tunnelling between branches, on forces from r²SCAN", "program": "The DFT code, phono3py 4.13 and FourPhonon 1.3, with our own scripts for the force constants", "known_error": "In our test of r²SCAN near 300 K on 7 crystals with such strongly damped phonons, it was typically a factor of 1.4 from the measured value, and mostly too low. None of those was a metal or a magnet, or held hydrogen."}, "notes": ["The conductivity is a mean over directions, for the perfect lattice as it is at 0 K, whether or not that survives to this temperature.", "The force constants were fitted to the forces in 20 randomly displaced supercells, with Born charges found by perturbation theory with PBEsol+U, on the crystal as relaxed in that, with a U of 7 eV on Cu.", "The strongest bonds set the cubic forces' share, which says little of a loosely held atom.", "The carriers' medians are weighted by the heat that each mode carries, and that of the free path needn't be the product of the other two. These medians follow whichever modes still carry the heat, so more scattering can raise them.", "Branches are counted from the lowest at each wavevector.", "The phonons' mesh has 147 wavevectors, and a listed mode's share of the heat is that of all its equivalent wavevectors together. The modes nearest Γ also stand for the longer waves that the mesh misses, so their shares, and those of the lowest frequencies, depend on the mesh.", "Tunnelling between branches is in the conductivity, and is left out of the shares of the heat and of the medians.", "The grains' walls are taken to scatter every phonon. The values by axis within one grain have the bulk crystal's tunnelling.", "An element's sites are numbered in the order in which the structure lists them.", "The heat capacity and the diffusivity too are the vibrations' alone.", "Wavevectors q are in the reciprocal axes of the conventional cell.", "The remaining notes are on the crystal's structure and ground state.", "A real form can lie above another if it is made at high pressure or temperature. DFT can also misrank two forms, as r²SCAN puts rutile above anatase, and hcp Co above bcc.", "r²SCAN can choose the wrong magnetic order, or give one to a crystal that really has none."], "caution": "Some of these results are doubtful; see the notes after them.", "structure": {"cell": {"a": 6.199, "b": 11.181, "c": 7.133}, "sites": [["Y", "8d", 0.2483, 0.0223, 0.1201], ["Cu", "4c", 0.4096, 0.25, 0.881], ["Cu", "4c", 0.4301, 0.25, 0.3521], ["O", "4c", 0.251, 0.25, 0.1174], ["O", "8d", 0.0683, 0.5874, 0.3568], ["O", "8d", 0.0983, 0.588, 0.8882]], "relaxed_in": "r²SCAN", "starting_structure": "a measured one from the Crystallography Open Database"}, "values": {"conductivity_W_per_m_K": 3.4, "conductivity_by_axis_W_per_m_K": {"a": 3.3, "b": 3.5, "c": 3.3}, "isotopically_pure_conductivity_W_per_m_K": 3.4, "conductivity_in_100_nm_grains_W_per_m_K": 2.4, "conductivity_by_axis_within_one_100_nm_grain_W_per_m_K": {"a": 2.4, "b": 2.6, "c": 2.3}, "frequency_below_which_heat_is_carried_in_100_nm_grains_cm-1": {"50%": 60, "90%": 178}, "percent_of_heat_by_the_lowest_three_branches_in_100_nm_grains": 68, "lattice_thermal_diffusivity_mm2_per_s": 1.2, "isochoric_heat_capacity_MJ_per_m3_K": 2.84, "heat_carriers": {"median_free_path_nm": 35, "median_speed_km_per_s": 2.9, "median_lifetime_ps": 12, "percent_of_heat_capacity_that_carries_half_the_heat": 0.47}, "frequency_below_which_heat_is_carried_cm-1": {"50%": 48, "90%": 140}, "percent_of_heat_by_frequency_cm-1": {"0 to 25": 12, "25 to 50": 41, "50 to 75": 25, "75 to 100": 9, "100 to 125": 2, "125 to 150": 2, "150 to 175": 2, "175 to 200": 1, "200 to 225": 1, "over 225": 5}, "percent_of_heat_by_branch": {"1": 32, "2": 33, "3": 13, "4": 5, "5": 4, "6": 0, "7 to 108": 14}, "modes_that_carry_the_most_heat": [{"branch": 2, "at": "q = (0, 1/3, 0)", "equivalent_wavevectors": 2, "frequency_cm-1": 30, "speed_km_per_s": 3.0, "lifetime_ps": 46, "percent_of_heat": 4.0}, {"branch": 1, "at": "q = (1/7, 1/3, 1/7)", "equivalent_wavevectors": 8, "frequency_cm-1": 44, "speed_km_per_s": 3.1, "lifetime_ps": 16, "percent_of_heat": 3.8}, {"branch": 1, "at": "q = (0, 1/3, 1/7)", "equivalent_wavevectors": 4, "frequency_cm-1": 37, "speed_km_per_s": 3.1, "lifetime_ps": 24, "percent_of_heat": 3.5}, {"branch": 2, "at": "q = (0, 0, 1/7)", "equivalent_wavevectors": 2, "frequency_cm-1": 22, "speed_km_per_s": 3.2, "lifetime_ps": 56, "percent_of_heat": 3.3}, {"branch": 3, "at": "q = (0, 0, 1/7)", "equivalent_wavevectors": 2, "frequency_cm-1": 38, "speed_km_per_s": 5.3, "lifetime_ps": 20, "percent_of_heat": 3.2}, {"branch": 2, "at": "q = (0, 1/3, 1/7)", "equivalent_wavevectors": 4, "frequency_cm-1": 40, "speed_km_per_s": 3.4, "lifetime_ps": 18, "percent_of_heat": 3.1}, {"branch": 2, "at": "q = (1/7, 0, 1/7)", "equivalent_wavevectors": 4, "frequency_cm-1": 32, "speed_km_per_s": 3.1, "lifetime_ps": 28, "percent_of_heat": 3.1}, {"branch": 1, "at": "q = (0, 0, 1/7)", "equivalent_wavevectors": 2, "frequency_cm-1": 19, "speed_km_per_s": 2.9, "lifetime_ps": 65, "percent_of_heat": 3.0}], "heat_capacity_weighted_anharmonic_linewidth_percent_of_frequency": 5.7, "cubic_forces_at_classical_thermal_displacements_percent_of_harmonic": 26, "four_phonon_percent_of_heat_carrying_phonons_scattering": 8, "tunnelling_percent_of_conductivity": 17}, "ground_state": {"method": "r²SCAN", "program": "dft", "energy_above_hull_meV_per_atom": 47, "magnetic_order": "antiferromagnetic"}, "notes_on_the_results": {"notes": ["The forces are those of the antiferromagnetic state that was calculated, at 0 K. Its spins then have less symmetry than the crystal, so the fit averages the force constants over their domains, and misses the harmonic forces by 0.4%. Heat that the spins carry is left out, and so is their scattering of phonons. That scattering would lower the lattice's part, above all where the spins are disordered. In our test at 300 K, MnF₂, MnO and MnTe, and NiO and Fe₂O₃ with a U, came out at 0.7 to 1.4 times their measured conductivities, but Cr₂O₃ at 3.4 times.", "The conductivity would be 8% higher without four-phonon scattering, and unchanged in the relaxation-time approximation.", "Our own correction for the longest sound waves, which phono3py's mesh samples poorly, gives 16% of the conductivity.", "Tunnelling isn't calculated again for the mean values without four-phonon scattering, with one isotope of each element and in grains, but is held at 0.56 W/(m K).", "By the fitted force constants, the lowest optical mode at Γ is 65 cm⁻¹, moving the atoms mostly along c, with 75% of its kinetic energy on Y and 23% on O (13% on O2); and the lowest mode of the waves that double the cell, at q = (0, 1/2, 0), is 41 cm⁻¹, moving the atoms mostly along c, with 54% of its kinetic energy on Y, 25% on Cu (14% on Cu1 and 11% on Cu2) and 21% on O.", "At 600 K its phonons are strongly damped. Heat then also shifts their frequencies, which is left out, and can change the value by a third or more.", "A separate calculation of its harmonic spectrum, by frozen waves, found no imaginary mode at its own wavevectors.", "The remaining notes are on the crystal's structure and ground state.", "Another structure of this formula, a measured one (COD 1539599) in space group Pna2_1, lies 16 meV per atom below the crystal.", "Without a U, the gap in r²SCAN of a compound with moments on an open d shell can be several times too narrow."]}, "run_times": {"this_property": ["Drawing of randomly displaced supercells: 4 s on 4 vCPUs (Intel Xeon).", "r²SCAN single point, 24 runs (spin-polarised): from 2.2 min (288 atoms, 2 k-points) to 9.1 min (360 atoms, 4 k-points) on 16 vCPUs (AMD EPYC), summing to 1.9 h.", "PBEsol+U single point, 4 runs (72 atoms, spin-polarised): from 22 s (12 k-points) to 82 s (64 k-points) on 16 vCPUs (AMD EPYC), summing to 3.0 min.", "PBEsol+U search for the lowest filling of the orbitals (72 atoms, 4 k-points, spin-polarised, light settings): 3.1 min on 4 vCPUs (AMD EPYC).", "PBEsol+U relaxation (72 atoms, 24 k-points, spin-polarised, 5 steps): 61 s on 16 vCPUs (AMD EPYC).", "PBEsol+U single point with band energies, 3 runs (72 atoms, 40 k-points, spin-polarised): from 99 s (bands at 39 k-points) to 2.5 min (bands at 73 k-points) on 16 vCPUs (AMD EPYC), summing to 6.5 min.", "PBEsol+U DFPT permittivity and Born charges with their ground state (72 atoms, 32 k-points, 128-point k-mesh for the field's response in a reduced basis, spin-polarised): 1.7 h on 32 vCPUs (Intel Xeon).", "phono3py and FourPhonon, phonon Boltzmann transport with three-phonon scattering and randomly sampled four-phonon processes, after a fit of force constants to given forces (36 atoms, 147 three-phonon q-points): 7.0 min on 16 vCPUs (Intel Xeon).", "Together these used 89 vCPU-hours."]}}